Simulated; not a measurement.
{"material": "Ga(010) on Al₂O₃(11−20) (corundum structure)", "family": "metal films on oxides and halides", "design": {"metal": "Ga(010)", "substrate": "Al2O3(11-20)"}, "interface": "Ga(010) on Al₂O₃(11−20) (corundum structure)", "metal_structure": "α-gallium", "model": "A clean film on a clean face, at 0 K. It is strained to a common cell with at least six of its atoms to a layer, and never to a smaller one or a multiple of that, even where the two lattices match, so it usually meets the face at many different sites. The work of adhesion is the work to part them, or twice the metal's surface energy if that is less. The contact angle follows from it by the Young–Dupré equation.", "method": "r²SCAN+rVV10 with PAW at 450 eV, in the DFT code. The learned potential PET-MAD searched for the face's reconstruction and the film's placing, and DFT relaxed the lowest that it found, with the ceramic's lower half held and the film's outer layers rigid. There is no dipole correction. Each material's crystal and surface energy, and an insulator's band edges, were calculated once beforehand, and aren't among this design's timed runs.", "check_against_measurements": {"summary": "The work of adhesion was compared with published wetting, mostly read at second hand (Harding 1970, Ogino 1973, Li 1992, Gladkikh 2015, and others). Nearly all is of liquid drops, whose works were divided by 0.78, the median ratio of the liquids' measured tensions to the calculated surface energies. On 46 pairs, changes were 0.73 J/m² off, against 0.84 for predicting none, but changes of substrate alone were no better than predicting none, and Fe, Co and Ni on silica came out about 1 J/m² too low. So the least change is supported only for a change of metal. A single contact angle, fitted to all pairs, does better, at 0.60. Pairs that reacted in the laboratory were left out, though some are allowed here, such as Ti on MgO. The angle was not scored, and the height and the barrier are unchecked. Three pairs that were found later, on Y₂O₃ and BaTiO₃, were missed by 0.4 to 0.6 J/m², and leave those figures nearly as they are. Only 16 of the listed crystals were compared, so the rest are unchecked, as are films of Sb, Bi and compounds.", "properties": {"work of adhesion": {"bar": "missed, with an error in a change of 0.73 J/m² where at most 0.45 was allowed, and 73% of signs right where 80% were needed", "least_change_taken_as_resolved": "0.8 J/m²"}}, "failed": {"a work of adhesion's change between two substrates": "an error in a change of 0.68 J/m², against a bar of 0.45 and 0.60 for predicting no change"}}, "caution": "Some of these results are doubtful; see the notes after them.", "work_of_adhesion_J_per_m2": 0.96, "work_to_part_J_per_m2": 0.96, "work_to_part_before_sides_relax_J_per_m2": 1.59, "work_to_part_by_PET_MAD_J_per_m2": 0.68, "given_back_as_sides_relax_J_per_m2": {"film": 0.14, "ceramic": 0.49}, "contact_angle_degrees": 106, "metal_surface_energy_J_per_m2": 1.32, "ceramic_surface_energy_mean_of_both_faces_J_per_m2": 2.51, "first_layer_above_highest_ceramic_atom_angstrom": 1.78, "first_layer_to_nearest_ceramic_atom": {"Ga–O": {"least_angstrom": 1.96, "mean_angstrom": 2.46, "film_atoms": 14, "film_atoms_near_the_least": 8, "near_means_within_angstrom": 0.35}, "Ga–Al": {"least_angstrom": 2.54, "mean_angstrom": 2.98, "film_atoms": 14, "film_atoms_near_the_least": 6, "near_means_within_angstrom": 0.35}}, "in_the_top_angstrom_of_a_cell_of_the_bare_face": "3 O and 4 Al", "area_angstrom2": 142.3, "film_principal_strains": [0.0317, -0.0161], "angle_as_laid_between_film_shortest_in_plane_bond_and_face_shortest_repeat_degrees": 29.9, "k_mesh": [3, 2, 1], "electron_barrier_with_HSE06_edges_eV": 3.2, "ceramic_HSE06_gap_on_its_mesh_eV": 8.16, "barrier_range_over_the_middle_atoms_eV": 0.41, "barrier_definition": "The bulk's HSE06 conduction edge, lined up on the electrostatic potential at the slab's middle atoms, less the slab's r²SCAN+rVV10 Fermi level. The range is the span of those atoms' line-ups. That span is between single sites of a thin, relaxed slab, and isn't the mean's error. In 173 test designs the innermost atoms alone moved the mean by at most about 0.25 eV.", "bulk_HSE06_and_r2SCAN_edges_seconds_on_16_CPUs": 27, "crystals": ["Ga is indexed in Cmce, with a = 4.461 Å, b = 7.564 Å, c = 4.491 Å, as DFT relaxed it."], "structure_relaxed_by_PET_MAD": {"cell_angstrom": [[1.041, 10.188, 0.0], [-13.972, 0.0, 0.0], [0.0, 0.0, 30.816]], "elements": ["O", "O", "O", "O", "O", "O", "O", "O", "O", "O", "O", "O", "Al", "Al", "Al", "Al", "Al", "Al", "Al", "Al", "Al", "Al", "Al", "Al", "Al", "Al", "Al", "Al", "O", "O", "O", "O", "O", "O", "O", "O", "O", "O", "O", "O", "O", "O", "O", "O", "O", "O", "O", "O", "O", "O", "O", "O", "Al", "Al", "Al", "Al", "Al", "Al", "Al", "Al", "Al", "Al", "Al", "Al", "Al", "Al", "Al", "Al", "O", "O", "O", "O", "O", "O", "O", "O", "O", "O", "O", "O", "O", "O", "O", "O", "O", "O", "O", "O", "O", "O", "O", "O", "Al", "Al", "Al", "Al", "Al", "Al", "Al", "Al", "Al", "Al", "Al", "Al", "Al", "Al", "Al", "Al", "O", "O", "O", "O", "O", "O", "O", "O", "O", "O", "O", "O", "O", "O", "O", "O", "O", "O", "O", "O", "O", "O", "O", "O", "Al", "Al", "Al", "Al", "Al", "Al", "Al", "Al", "Al", "Al", "Al", "Al", "Al", "Al", "Al", "Al", "O", "O", "O", "O", "O", "O", "O", "O", "O", "O", "O", "O", "Ga", "Ga", "Ga", "Ga", "Ga", "Ga", "Ga", "Ga", "Ga", "Ga", "Ga", "Ga", "Ga", "Ga", "Ga", "Ga", "Ga", "Ga", "Ga", "Ga", "Ga", "Ga", "Ga", "Ga", "Ga", "Ga", "Ga", "Ga", "Ga", "Ga", "Ga", "Ga", "Ga", "Ga", "Ga", "Ga", "Ga", "Ga", "Ga", "Ga", "Ga", "Ga", "Ga", "Ga", "Ga", "Ga", "Ga", "Ga", "Ga", "Ga", "Ga", "Ga", "Ga", "Ga", "Ga", "Ga", "Ga", "Ga", "Ga", "Ga", "Ga", "Ga", "Ga", "Ga", "Ga", "Ga", "Ga", "Ga", "Ga", "Ga", "Ga", "Ga", "Ga", "Ga", "Ga", "Ga", "Ga", "Ga", "Ga", "Ga", "Ga", "Ga", "Ga", "Ga"], "positions_angstrom": [[-0.707, 10.185, 5.5], [-7.693, 10.185, 5.5], [-1.228, 5.091, 5.5], [-8.213, 5.091, 5.5], [-4.003, 1.808, 5.752], [-10.989, 1.808, 5.752], [-3.483, 6.902, 5.752], [-10.468, 6.902, 5.752], [-5.955, 3.285, 5.753], [-12.941, 3.285, 5.753], [-5.435, 8.379, 5.753], [-12.42, 8.379, 5.753], [-2.392, 1.327, 6.387], [-9.378, 1.327, 6.387], [-1.872, 6.421, 6.387], [-8.858, 6.421, 6.387], [-0.582, 3.762, 6.388], [-7.568, 3.762, 6.388], [-0.062, 8.856, 6.388], [-7.047, 8.856, 6.388], [-4.218, 3.486, 6.476], [-11.204, 3.486, 6.476], [-3.697, 8.58, 6.476], [-10.683, 8.58, 6.476], [-5.741, 1.606, 6.475], [-12.727, 1.606, 6.475], [-5.22, 6.7, 6.475], [-12.206, 6.7, 6.475], [-0.517, 1.777, 7.044], [-7.503, 1.777, 7.044], [0.003, 6.871, 7.044], [-6.982, 6.871, 7.044], [-2.457, 3.316, 7.046], [-9.443, 3.316, 7.046], [-1.937, 8.41, 7.046], [-8.922, 8.41, 7.046], [-4.198, 10.188, 7.277], [-11.184, 10.188, 7.277], [-4.719, 5.094, 7.277], [-11.705, 5.094, 7.277], [-4.98, 2.546, 7.971], [-11.966, 2.546, 7.971], [-4.459, 7.64, 7.971], [-11.445, 7.64, 7.971], [-0.229, 4.333, 8.097], [-7.215, 4.333, 8.097], [0.291, 9.427, 8.097], [-6.695, 9.427, 8.097], [-2.744, 0.761, 8.097], [-9.729, 0.761, 8.097], [-2.223, 5.855, 8.097], [-9.209, 5.855, 8.097], [-5.553, 4.073, 8.82], [-12.538, 4.073, 8.82], [-5.032, 9.167, 8.82], [-12.018, 9.167, 8.82], [-4.406, 1.021, 8.821], [-11.392, 1.021, 8.821], [-3.886, 6.115, 8.821], [-10.871, 6.115, 8.821], [-0.939, 1.064, 8.76], [-7.925, 1.064, 8.76], [-0.418, 6.158, 8.76], [-7.404, 6.158, 8.76], [-2.034, 4.03, 8.76], [-9.02, 4.03, 8.76], [-1.514, 9.124, 8.76], [-8.5, 9.124, 8.76], [-6.23, 0.78, 9.521], [-13.216, 0.78, 9.521], [-5.709, 5.874, 9.521], [-12.695, 5.874, 9.521], [-3.728, 4.314, 9.521], [-10.714, 4.314, 9.521], [-3.208, 9.408, 9.521], [-10.193, 9.408, 9.521], [-1.486, 2.547, 9.713], [-8.472, 2.547, 9.713], [-0.966, 7.641, 9.713], [-7.951, 7.641, 9.713], [-1.746, 0.003, 10.286], [-8.742, -0.005, 10.289], [-1.221, 5.098, 10.283], [-8.202, 5.092, 10.279], [-3.992, 1.764, 10.489], [-10.981, 1.772, 10.497], [-3.469, 6.852, 10.487], [-10.461, 6.844, 10.487], [-5.968, 3.339, 10.492], [-12.949, 3.345, 10.506], [-5.447, 8.425, 10.483], [-12.433, 8.412, 10.477], [-2.305, 1.489, 11.209], [-9.296, 1.48, 11.213], [-1.78, 6.595, 11.184], [-8.754, 6.599, 11.157], [-0.678, 3.594, 11.18], [-7.65, 3.587, 11.179], [-0.159, 8.696, 11.186], [-7.139, 8.706, 11.212], [-4.191, 3.584, 11.191], [-11.158, 3.576, 11.197], [-3.616, 8.689, 11.17], [-10.595, 8.678, 11.147], [-5.8, 1.493, 11.194], [-12.792, 1.502, 11.188], [-5.274, 6.618, 11.15], [-12.268, 6.611, 11.159], [-0.494, 1.799, 11.924], [-7.493, 1.776, 11.902], [0.036, 6.863, 11.893], [-6.942, 6.88, 11.876], [-2.488, 3.337, 11.879], [-9.465, 3.332, 11.903], [-1.944, 8.4, 11.91], [-8.942, 8.398, 11.912], [-5.229, -0.013, 12.045], [-12.214, -0.012, 12.008], [-4.744, 5.109, 12.111], [-11.714, 5.081, 12.147], [-4.955, 2.578, 12.717], [-11.923, 2.595, 12.767], [-4.462, 7.631, 12.708], [-11.459, 7.621, 12.707], [-0.283, 4.402, 12.928], [-7.231, 4.384, 12.955], [0.272, 9.324, 12.9], [-6.742, 9.333, 12.942], [-2.693, 0.805, 12.928], [-9.717, 0.77, 12.934], [-2.199, 5.881, 12.915], [-9.162, 5.888, 12.84], [-5.502, 4.01, 13.764], [-12.608, 4.033, 13.697], [-4.947, 9.22, 13.542], [-11.925, 9.271, 13.425], [-4.448, 1.048, 13.688], [-11.431, 1.059, 13.744], [-3.958, 6.07, 13.488], [-10.895, 6.07, 13.461], [-0.941, 1.129, 13.647], [-7.922, 1.064, 13.595], [-0.359, 6.254, 13.532], [-7.342, 6.236, 13.487], [-2.116, 3.979, 13.505], [-9.002, 3.961, 13.518], [-1.514, 9.088, 13.605], [-8.574, 9.054, 13.63], [-6.253, 0.727, 14.183], [-13.239, 0.723, 14.187], [-5.751, 5.88, 14.382], [-12.673, 5.876, 14.368], [-3.655, 4.467, 14.349], [-10.417, 4.609, 14.488], [-3.158, 9.451, 14.226], [-10.252, 9.371, 14.252], [-1.456, 2.646, 14.472], [-8.394, 2.593, 14.44], [-1.079, 7.553, 14.532], [-8.076, 7.519, 14.522], [-8.975, 15.13, 16.454], [-7.441, 10.528, 16.158], [-18.662, 16.53, 16.392], [-12.936, 13.401, 15.825], [-11.546, 9.664, 16.684], [-17.215, 12.12, 16.158], [-14.5, 17.886, 16.443], [-11.568, 15.87, 16.474], [-9.874, 11.705, 16.236], [-7.277, 17.394, 16.435], [-15.748, 14.176, 16.714], [-14.296, 10.074, 16.137], [-19.822, 13.026, 15.827], [-18.26, 8.592, 16.144], [-7.929, 12.752, 17.668], [-6.536, 8.638, 17.783], [-18.08, 14.224, 17.732], [-12.338, 11.794, 17.801], [-9.686, 17.437, 17.703], [-16.577, 9.893, 17.71], [-13.807, 15.558, 17.629], [-10.575, 13.685, 17.818], [-9.172, 9.434, 17.742], [-6.594, 15.042, 17.69], [-14.912, 11.989, 17.81], [-12.267, 18.202, 17.682], [-19.137, 10.948, 17.621], [-16.386, 16.551, 17.715], [-11.015, 14.405, 20.11], [-9.466, 10.038, 20.11], [-6.875, 15.86, 20.11], [-15.156, 12.949, 20.11], [-13.606, 8.583, 20.11], [-19.297, 11.494, 20.11], [-16.706, 17.316, 20.11], [-9.456, 16.573, 20.11], [-7.907, 12.207, 20.11], [-19.287, 18.029, 20.11], [-13.597, 15.118, 20.11], [-12.047, 10.752, 20.11], [-17.738, 13.662, 20.11], [-16.188, 9.296, 20.11], [-10.24, 12.222, 21.534], [-7.65, 18.043, 21.534], [-6.1, 13.677, 21.534], [-14.381, 10.766, 21.534], [-11.79, 16.588, 21.534], [-18.522, 9.311, 21.534], [-15.931, 15.132, 21.534], [-8.682, 14.39, 21.534], [-7.132, 10.024, 21.534], [-18.512, 15.846, 21.534], [-12.822, 12.935, 21.534], [-11.272, 8.568, 21.534], [-16.963, 11.479, 21.534], [-14.372, 17.301, 21.534], [-8.945, 15.132, 23.892], [-7.395, 10.766, 23.892], [-18.776, 16.588, 23.892], [-13.086, 13.677, 23.892], [-11.536, 9.311, 23.892], [-17.226, 12.222, 23.892], [-14.635, 18.043, 23.892], [-11.527, 15.846, 23.892], [-9.977, 11.479, 23.892], [-7.386, 17.301, 23.892], [-15.667, 14.39, 23.892], [-14.118, 10.024, 23.892], [-19.808, 12.935, 23.892], [-18.258, 8.568, 23.892], [-8.17, 12.949, 25.316], [-6.62, 8.583, 25.316], [-18.001, 14.405, 25.316], [-12.311, 11.494, 25.316], [-9.72, 17.316, 25.316], [-16.452, 10.038, 25.316], [-13.86, 15.86, 25.316], [-10.752, 13.662, 25.316], [-9.202, 9.296, 25.316], [-6.611, 15.118, 25.316], [-14.892, 12.207, 25.316], [-12.302, 18.029, 25.316], [-19.033, 10.752, 25.316], [-16.442, 16.573, 25.316]]}, "structure_relaxed_by_DFT": {"cell_angstrom": [[1.041, 10.188, 0.0], [-13.972, 0.0, 0.0], [0.0, 0.0, 30.816]], "elements": ["O", "O", "O", "O", "O", "O", "O", "O", "O", "O", "O", "O", "Al", "Al", "Al", "Al", "Al", "Al", "Al", "Al", "Al", "Al", "Al", "Al", "Al", "Al", "Al", "Al", "O", "O", "O", "O", "O", "O", "O", "O", "O", "O", "O", "O", "O", "O", "O", "O", "O", "O", "O", "O", "O", "O", "O", "O", "Al", "Al", "Al", "Al", "Al", "Al", "Al", "Al", "Al", "Al", "Al", "Al", "Al", "Al", "Al", "Al", "O", "O", "O", "O", "O", "O", "O", "O", "O", "O", "O", "O", "O", "O", "O", "O", "O", "O", "O", "O", "O", "O", "O", "O", "Al", "Al", "Al", "Al", "Al", "Al", "Al", "Al", "Al", "Al", "Al", "Al", "Al", "Al", "Al", "Al", "O", "O", "O", "O", "O", "O", "O", "O", "O", "O", "O", "O", "O", "O", "O", "O", "O", "O", "O", "O", "O", "O", "O", "O", "Al", "Al", "Al", "Al", "Al", "Al", "Al", "Al", "Al", "Al", "Al", "Al", "Al", "Al", "Al", "Al", "O", "O", "O", "O", "O", "O", "O", "O", "O", "O", "O", "O", "Ga", "Ga", "Ga", "Ga", "Ga", "Ga", "Ga", "Ga", "Ga", "Ga", "Ga", "Ga", "Ga", "Ga", "Ga", "Ga", "Ga", "Ga", "Ga", "Ga", "Ga", "Ga", "Ga", "Ga", "Ga", "Ga", "Ga", "Ga", "Ga", "Ga", "Ga", "Ga", "Ga", "Ga", "Ga", "Ga", "Ga", "Ga", "Ga", "Ga", "Ga", "Ga", "Ga", "Ga", "Ga", "Ga", "Ga", "Ga", "Ga", "Ga", "Ga", "Ga", "Ga", "Ga", "Ga", "Ga", "Ga", "Ga", "Ga", "Ga", "Ga", "Ga", "Ga", "Ga", "Ga", "Ga", "Ga", "Ga", "Ga", "Ga", "Ga", "Ga", "Ga", "Ga", "Ga", "Ga", "Ga", "Ga", "Ga", "Ga", "Ga", "Ga", "Ga", "Ga"], "positions_angstrom": [[-0.707, 10.185, 5.5], [-7.693, 10.185, 5.5], [-1.228, 5.091, 5.5], [-8.213, 5.091, 5.5], [-4.003, 1.808, 5.752], [-10.989, 1.808, 5.752], [-3.483, 6.902, 5.752], [-10.468, 6.902, 5.752], [-5.955, 3.285, 5.753], [-12.941, 3.285, 5.753], [-5.435, 8.379, 5.753], [-12.42, 8.379, 5.753], [-2.392, 1.327, 6.387], [-9.378, 1.327, 6.387], [-1.872, 6.421, 6.387], [-8.858, 6.421, 6.387], [-0.582, 3.762, 6.388], [-7.568, 3.762, 6.388], [-0.062, 8.856, 6.388], [-7.047, 8.856, 6.388], [-4.218, 3.486, 6.476], [-11.204, 3.486, 6.476], [-3.697, 8.58, 6.476], [-10.683, 8.58, 6.476], [-5.741, 1.606, 6.475], [-12.727, 1.606, 6.475], [-5.22, 6.7, 6.475], [-12.206, 6.7, 6.475], [-0.517, 1.777, 7.044], [-7.503, 1.777, 7.044], [0.003, 6.871, 7.044], [-6.982, 6.871, 7.044], [-2.457, 3.316, 7.046], [-9.443, 3.316, 7.046], [-1.937, 8.41, 7.046], [-8.922, 8.41, 7.046], [-4.198, 10.188, 7.277], [-11.184, 10.188, 7.277], [-4.719, 5.094, 7.277], [-11.705, 5.094, 7.277], [-4.98, 2.546, 7.971], [-11.966, 2.546, 7.971], [-4.459, 7.64, 7.971], [-11.445, 7.64, 7.971], [-0.229, 4.333, 8.097], [-7.215, 4.333, 8.097], [0.291, 9.427, 8.097], [-6.695, 9.427, 8.097], [-2.744, 0.761, 8.097], [-9.729, 0.761, 8.097], [-2.223, 5.855, 8.097], [-9.209, 5.855, 8.097], [-5.553, 4.073, 8.82], [-12.538, 4.073, 8.82], [-5.032, 9.167, 8.82], [-12.018, 9.167, 8.82], [-4.406, 1.021, 8.821], [-11.392, 1.021, 8.821], [-3.886, 6.115, 8.821], [-10.871, 6.115, 8.821], [-0.939, 1.064, 8.76], [-7.925, 1.064, 8.76], [-0.418, 6.158, 8.76], [-7.404, 6.158, 8.76], [-2.034, 4.03, 8.76], [-9.02, 4.03, 8.76], [-1.514, 9.124, 8.76], [-8.5, 9.124, 8.76], [-6.23, 0.78, 9.521], [-13.216, 0.78, 9.521], [-5.709, 5.874, 9.521], [-12.695, 5.874, 9.521], [-3.728, 4.314, 9.521], [-10.714, 4.314, 9.521], [-3.208, 9.408, 9.521], [-10.193, 9.408, 9.521], [-1.486, 2.547, 9.713], [-8.472, 2.547, 9.713], [-0.966, 7.641, 9.713], [-7.951, 7.641, 9.713], [-1.75, -0.0, 10.276], [-8.74, -0.004, 10.27], [-1.223, 5.095, 10.275], [-8.207, 5.092, 10.273], [-3.989, 1.764, 10.476], [-10.979, 1.771, 10.475], [-3.461, 6.859, 10.467], [-10.452, 6.851, 10.469], [-5.971, 3.336, 10.475], [-12.958, 3.339, 10.487], [-5.453, 8.418, 10.464], [-12.437, 8.41, 10.458], [-2.306, 1.487, 11.216], [-9.296, 1.484, 11.205], [-1.777, 6.587, 11.193], [-8.761, 6.591, 11.179], [-0.672, 3.6, 11.206], [-7.645, 3.593, 11.195], [-0.157, 8.693, 11.186], [-7.151, 8.697, 11.194], [-4.191, 3.586, 11.196], [-11.167, 3.576, 11.193], [-3.61, 8.673, 11.157], [-10.598, 8.673, 11.153], [-5.792, 1.5, 11.2], [-12.79, 1.506, 11.199], [-5.28, 6.618, 11.148], [-12.27, 6.612, 11.154], [-0.505, 1.789, 11.916], [-7.49, 1.774, 11.891], [0.033, 6.866, 11.877], [-6.953, 6.874, 11.864], [-2.489, 3.322, 11.882], [-9.468, 3.323, 11.881], [-1.949, 8.399, 11.901], [-8.942, 8.392, 11.9], [-5.223, -0.023, 12.016], [-12.222, -0.016, 11.995], [-4.738, 5.118, 12.059], [-11.713, 5.096, 12.083], [-4.973, 2.562, 12.687], [-11.942, 2.566, 12.714], [-4.464, 7.632, 12.676], [-11.457, 7.626, 12.671], [-0.263, 4.389, 12.925], [-7.234, 4.382, 12.928], [0.267, 9.336, 12.876], [-6.74, 9.342, 12.888], [-2.716, 0.781, 12.933], [-9.714, 0.774, 12.897], [-2.199, 5.874, 12.898], [-9.179, 5.871, 12.878], [-5.495, 3.997, 13.785], [-12.527, 4.009, 13.742], [-4.964, 9.242, 13.44], [-11.928, 9.262, 13.421], [-4.458, 1.066, 13.723], [-11.428, 1.044, 13.727], [-3.969, 6.051, 13.466], [-10.938, 6.058, 13.45], [-0.941, 1.123, 13.636], [-7.929, 1.07, 13.578], [-0.341, 6.229, 13.52], [-7.326, 6.221, 13.488], [-2.12, 3.971, 13.522], [-9.042, 3.961, 13.504], [-1.52, 9.077, 13.591], [-8.563, 9.061, 13.618], [-6.263, 0.693, 14.163], [-13.246, 0.712, 14.176], [-5.724, 5.892, 14.329], [-12.666, 5.891, 14.325], [-3.688, 4.439, 14.277], [-10.599, 4.453, 14.335], [-3.21, 9.404, 14.236], [-10.243, 9.375, 14.211], [-1.44, 2.636, 14.472], [-8.375, 2.607, 14.422], [-1.048, 7.553, 14.494], [-8.021, 7.544, 14.487], [-8.986, 15.166, 16.405], [-7.499, 10.506, 16.082], [-18.559, 16.692, 16.344], [-12.902, 13.428, 15.787], [-11.47, 9.677, 16.731], [-17.212, 12.208, 16.087], [-14.441, 17.858, 16.425], [-11.51, 15.897, 16.461], [-9.86, 11.741, 16.158], [-7.21, 17.356, 16.4], [-15.682, 14.031, 17.013], [-14.244, 10.035, 16.097], [-19.818, 13.122, 15.776], [-17.979, 8.593, 16.1], [-7.963, 12.768, 17.638], [-6.401, 8.745, 17.714], [-18.113, 14.325, 17.684], [-12.333, 11.8, 17.757], [-9.642, 17.467, 17.633], [-16.656, 9.999, 17.729], [-13.743, 15.529, 17.563], [-10.6, 13.681, 17.762], [-9.1, 9.37, 17.72], [-6.611, 15.056, 17.606], [-14.872, 11.822, 17.845], [-12.212, 18.208, 17.637], [-19.198, 11.121, 17.547], [-16.31, 16.462, 17.693], [-10.974, 14.422, 20.073], [-9.425, 10.056, 20.073], [-6.834, 15.878, 20.073], [-15.115, 12.967, 20.073], [-13.565, 8.601, 20.073], [-19.256, 11.512, 20.073], [-16.665, 17.333, 20.073], [-9.415, 16.591, 20.073], [-7.866, 12.225, 20.073], [-19.246, 18.046, 20.073], [-13.556, 15.136, 20.073], [-12.006, 10.769, 20.073], [-17.697, 13.68, 20.073], [-16.147, 9.314, 20.073], [-10.2, 12.239, 21.498], [-7.609, 18.061, 21.498], [-6.059, 13.695, 21.498], [-14.34, 10.784, 21.498], [-11.749, 16.606, 21.498], [-18.481, 9.328, 21.498], [-15.89, 15.15, 21.498], [-8.641, 14.408, 21.498], [-7.091, 10.042, 21.498], [-18.472, 15.863, 21.498], [-12.781, 12.952, 21.498], [-11.232, 8.586, 21.498], [-16.922, 11.497, 21.498], [-14.331, 17.319, 21.498], [-8.904, 15.15, 23.854], [-7.354, 10.784, 23.854], [-18.735, 16.606, 23.854], [-13.045, 13.695, 23.854], [-11.495, 9.328, 23.854], [-17.185, 12.239, 23.854], [-14.594, 18.061, 23.854], [-11.486, 15.863, 23.854], [-9.936, 11.497, 23.854], [-7.345, 17.319, 23.854], [-15.626, 14.408, 23.854], [-14.077, 10.042, 23.854], [-19.767, 12.952, 23.854], [-18.217, 8.586, 23.854], [-8.129, 12.967, 25.279], [-6.58, 8.601, 25.279], [-17.96, 14.422, 25.279], [-12.27, 11.512, 25.279], [-9.679, 17.333, 25.279], [-16.411, 10.056, 25.279], [-13.82, 15.878, 25.279], [-10.711, 13.68, 25.279], [-9.161, 9.314, 25.279], [-6.57, 15.136, 25.279], [-14.852, 12.225, 25.279], [-12.261, 18.046, 25.279], [-18.992, 10.769, 25.279], [-16.401, 16.591, 25.279]]}, "notes_on_the_results": {"warnings": ["Ga(010) is a costly face of α-Ga (1.32 J/m², against 0.75 for (100) by the same method), so it overstates how strongly gallium can hold."]}, "run_times": ["search of a film's placings with PET-MAD (244 atoms): 340 s on 16 vCPUs (AMD EPYC).", "r²SCAN+rVV10 relaxation of a slab, 5 runs (84 to 244 atoms): 131 to 1,329 s each on 16 vCPUs (AMD EPYC).", "r²SCAN+rVV10 levels of a slab (244 atoms): 211 s on 16 vCPUs (AMD EPYC)."]}